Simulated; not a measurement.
{"formula": "NdBi2O4Br", "space_group": "P4/mmm", "property": "point defect", "of": {"defect": "Zr on Nd's site"}, "method": {"name": "r²SCAN supercell at one k-point, searched from several starting structures in PBEsol, relaxed in VASP, given its energies by single points in our DFT code, corrected for its size, and set against HSE06's band edges", "program": "VASP 6.6.1 for the supercells' structures, with our DFT code for their energies, our DFT code for the band edges and the permittivity, and pydefect 0.10.1 for the correction", "known_error": "Twenty donors' levels were 0.15 eV from measured ones on average, but the seven deeper than 0.1 eV were 0.4 off and the worst 1.4; formation energies were 0.5 eV off for Schottky and Frenkel pairs, nearly all in halides, and a like calculation of neutral oxygen vacancies was 0.8 eV off. All those tests but the oxygen vacancies' had VASP's energies for the supercells, and not our DFT code's. The cells weren't relaxed again in our DFT code, which would usually change the energies only slightly."}, "notes": ["Charges from +1 to −1 were calculated, in a supercell of 64 atoms whose images lie 11.2 Å apart. There, at one mean-value k-point, away from Γ, VASP relaxed nine defect structures with PBEsol, and then, with r²SCAN, the best at each charge that the defect held. A relaxation stops, often at its first step in the second functional, once it is predicted to gain under 4 meV more in the first or 8 meV in the second, and that gain is counted. One that runs out of steps may have up to 50 meV left. The size correction (after Kumagai and Oba) uses a static permittivity of 15 to 35 by axis.", "The competing phases have Nd only as trivalent, so a real phase with another valence could raise the defect's least cost.", "Only the nearest neighbours are listed, so longer bonds may be left out.", "The remaining notes are on the crystal's structure and ground state.", "Nd is calculated as trivalent, with its 4f electrons held in the core, so their moment and levels are left out. Its PAW file is pslibrary's, regenerated with an added f projector that was set by agreement with VASP.", "The gap in r²SCAN is typically 20 to 30% too narrow, by our tests.", "With spin–orbit coupling a gap in r²SCAN is usually too narrow, so it needn't be nearer the real one than the gap without.", "The ground state's values with spin–orbit coupling are our DFT code's without it, plus the changes that VASP finds in r²SCAN, since our DFT code can't add it with our PAW files that hold 4f electrons in the core."], "caution": "Some of these results are doubtful; see the notes after them.", "structure": {"cell": {"a": 3.945, "c": 9.344}, "sites": [["Nd", "1a", 0, 0, 0], ["Bi", "2h", 0.5, 0.5, 0.272], ["O", "4i", 0, 0.5, 0.1571], ["Br", "1b", 0, 0, 0.5]], "relaxed_in": "r²SCAN", "starting_structure": "a measured one from the Crystallography Open Database"}, "values": {"host_band_gap_eV": 2.14, "stable_charges": [1, 0], "further_charges_may_be_stable": true, "transition_levels": [{"charges": "+1/0", "above_valence_band_eV": 2.13, "below_conduction_band_eV": 0.01, "kind": "shallow donor"}], "formation_energy_with_fermi_level_at_valence_band_top_eV": {"+1": -1.66, "0": 0.48}, "formation_energy_with_fermi_level_in_mid_gap_eV": -0.59, "growth_for_these_energies": {"favours_the_defect": "most", "chemical_potentials_from_elements_at_0_K_eV": {"Zr": -6.68, "Nd": -6.36}, "in_equilibrium_with": ["elemental Bi", "solid Bi₄O₅Br₂ from the Materials Project", "solid ZrO₂ from the Materials Project", "solid BiOBr from the Materials Project"]}}, "ground_state": {"method": "r²SCAN", "program": "our DFT code", "energy_above_hull_meV_per_atom": 0, "magnetic_order_without_4f_moments": "none"}, "notes_on_the_results": {"notes": ["Aligned by the mean electrostatic potential, HSE06's valence-band top lies 0.41 eV below r²SCAN's, and its conduction-band bottom 0.12 eV above r²SCAN's, whose gap is 1.61 eV with the supercell's settings. These values leave out spin–orbit coupling, which narrows the ground state's gap by 0.17 eV. The 4f electrons of Nd are held in the core, so any band edge, level or trapping that they would bring is left out. Unless it is said below, a deep level stays put while those edges move, so its depth changes by that edge's shift.", "The formation energies and levels are from single points in our DFT code with r²SCAN, at the same k-point, on the structures that VASP relaxed: the perfect cell's and the defect's at a charge of +1. The elements' energies are our DFT code's too, as the chemical potentials are. The structures, the spins, the orbitals that decide which states count and the band masses are VASP's. So are r²SCAN's own gap and band edges above. Our DFT code holds the 4f electrons of Nd in the core too, with an f projector that was set by agreement with VASP.", "The level (+1/0) is shallow: no deeper state of its electron was found by a search that began in PBEsol, and a hydrogen-like model with a calculated band mass of 0.28 free-electron masses binds it by under 0.01 eV.", "At a charge of +1, it has 8 O at 2.28 Å, where Nd had 8 O at 2.46 Å.", "Where Zr has a partly filled d or f shell, its levels are less sure, since r²SCAN misplaces such a shell. At a charge of −1 the extra electrons spread widely from each of the search's usual starting structures that settled in PBEsol, whose conduction band lies too low. So three distorted starting structures were relaxed again at a k-point where that band lies 1.07 eV higher. None gave a settled structure with those electrons localised in the gap. A DX centre isn't ruled out.", "Br₂ and O₂ are taken as no richer than at 1000 K and 1 bar, and all else is at 0 K. With the Fermi level less than 1.66 eV above the valence-band top its energy is below zero, so it would form until it had pushed the Fermi level back.", "The remaining notes are on the crystal's structure and ground state.", "The ground state's band edges weren't searched for again with spin–orbit coupling, so its gap with that may be too wide."]}, "run_times": {"this_property": ["Our DFT code, r²SCAN single point, 2 runs (8 atoms): 5 s (64 k-points) and 6 s (256 k-points) on 4 vCPUs (Intel Xeon).", "Our DFT code, HSE06 single point with band energies (8 atoms, 64 k-points, bands at 1 k-point): 20 s on 16 vCPUs (Intel Xeon).", "Our DFT code, r²SCAN single point with band energies (8 atoms, 128 k-points, bands at 4 k-points): 5 s on 4 vCPUs (AMD EPYC).", "Our DFT code, r²SCAN DFPT Γ-point phonons, permittivity and Born charges with their ground state (8 atoms, 100 k-points, 400-point k-mesh for the field's response in a reduced basis, 1,176-point k-mesh for the sum of the electric susceptibility): 61 s on 16 vCPUs (AMD EPYC).", "pydefect, finite-size charge corrections, 8 runs: 2 to 3 s each on 4 vCPUs (Intel Xeon), summing to 18 s.", "Our DFT code, r²SCAN single point, 2 runs (64 atoms, 1 k-point): 10 s (charged cell) and 10 s on 16 vCPUs (Intel Xeon).", "Its runs, timed or not, include those on the perfect crystal, and any on an element, but not those behind its hull of competing phases."]}}